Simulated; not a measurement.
{"formula": "Mn(BF4)F", "space_group": "C2/c", "property": "magnetocrystalline anisotropy and orbital moments", "method": {"name": "r²SCAN with spin–orbit coupling, in the projected form, by second variation, without the spins' canting", "program": "dft", "known_error": "On insulators with first-row d³ or high-spin d⁵ ions in our tests, it missed the measured anisotropy by up to 0.35 meV per magnetic atom. On eight of those in the DFT code, second variation missed by up to 0.13 meV, which was half of that crystal's measured value, and gave the wrong sign for one with a tiny anisotropy. r²SCAN has no unique form for spins that can tilt. On 60 random magnets with small cells, in the DFT code but with older PAW data and coarser k-meshes, the spin–orbit part in its multicollinear form, which we trust less, differed from the projected form's by a median of 21%, and had the other sign for 6."}, "notes": ["These values belong to the calculated collinear order, which may well not be the real one, and another order would have others.", "Spin–orbit coupling is added to the collinear state by second variation. In r²SCAN the spin moments within atomic spheres are Mn ±4.11 μB. This calculation leaves out the U, so its moments and gap differ from the ground state's. Without spin–orbit coupling, and on a rough k-mesh, the gap is about 4.1 eV.", "The anisotropy is for 0 K, and includes the dipolar energy.", "The remaining notes are on the crystal's structure and ground state.", "In our tests on five chlorides and bromides, the gap in r²SCAN with a U was up to 1.5 eV too narrow. We have tested no fluoride, whose gap may be several eV too narrow.", "r²SCAN+U can choose the wrong magnetic order, or give one to a crystal that really has none."], "caution": "Some of these results are doubtful; see the notes after them.", "structure": {"cell": {"a": 7.731, "b": 7.23, "c": 7.581, "beta": 119.98}, "sites": [["Mn", "4a", 0, 0, 0], ["B", "4e", 0, 0.402, 0.25], ["F", "4e", 0, 0.9201, 0.25], ["F", "8f", 0.0135, 0.2902, 0.4082], ["F", "8f", 0.1699, 0.5134, 0.3256]], "relaxed_in": "r²SCAN+U (U = 1.7 eV on Mn)", "starting_structure": "a calculated one from the Alexandria database"}, "values": {"anisotropy_constant_MJ_per_m3": 0.0014, "anisotropy_energy_meV_per_magnetic_atom": 0.0008, "hard_axis": "[0.19 0 1]", "direction_is_clear_of_the_known_error": false}, "ground_state": {"method": "r²SCAN+U", "program": "dft", "energy_above_hull_meV_per_atom": 15, "magnetic_order": "antiferromagnetic"}, "notes_on_the_results": {"notes": ["In the calculated order, spins are opposed in all of the Mn–Mn pairs at 3.79 Å and in all at 5.27 Å. The real crystal's pattern can be another.", "The easiest direction comes out as [1 0 0.35]. Spins along b cost 0.0008 meV per magnetic atom more, and along [0.19 0 1], the hardest, 0.0797. The barrier between the first two is K = 0.0014 MJ/m³. K is less than semilocal functionals usually miss by in an insulator, so which direction is easier isn't settled.", "In meV per magnetic atom, the energy along b less that along [1 0 0.35] is made of +0.0014 from spin–orbit coupling in second variation and −0.0005 from the dipolar fields between the atoms (without a sample's shape). Half the change in each element's spin–orbit energy is Mn +0.0023, B +0.0000, F −0.0009. That splits what two elements cause together equally between them, and would add up to the first part if second order were exact.", "Orbital moments projected on orthogonalised (Löwdin) atomic orbitals are all under 0.002 μB.", "The dipolar part is summed over the spin density of the run without spin–orbit coupling. It leaves out each atom's field on itself, taking an atom to be all the points that lie nearest to it. With touching spheres as the atoms, it would be −0.0011 meV per magnetic atom, in place of −0.0005.", "In its projected form, r²SCAN sees the spin density only along the direction that is being tested, so a tilt of the spins away from that direction has no exchange field. Symmetry lets the spins cant when they lie along some of these directions. The projected form leaves out the energy of that canting, which can exceed the whole anisotropy, and reverse its sign. Second variation in the multicollinear form, which includes canting but can also give an ion a false anisotropy, above all one of spin ½, would make the whole energy along b less that along [1 0 0.35] +0.0015 meV per magnetic atom, in place of +0.0008.", "The finest k-mesh has 504 points, with a smearing of 0.05 eV. The directions are compared by their free energies at that smearing. The PAW data and the cutoff, of 627 eV, are the defaults of the DFT code."]}, "run_times": {"this_property": ["r²SCAN single point (14 atoms, 63 k-points, spin-polarised): 34 s on 4 vCPUs (Intel Xeon).", "NumPy and SciPy, dipolar sum over the spin density: 16 s on 4 vCPUs (Intel Xeon).", "r²SCAN single point with force-theorem magnetic anisotropy, continued from the converged state, 2 runs (14 atoms, 63 k-points, 504-point k-mesh for the non-self-consistent bands, spin-polarised): 6.0 to 9.5 min each on 4 vCPUs (Intel Xeon).", "Together these used 65 vCPU-minutes."]}}